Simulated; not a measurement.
{"formula": "As2O3", "space_group": "P2_1", "property": "band gap", "method": {"name": "HSE06, without phonons or spin–orbit coupling, but for the values that name the coupling", "program": "dft", "known_error": "In our tests on crystals other than halides to which it gave 4 to 6 eV, HSE06 missed 14 measured band gaps by 0.4 eV on average, nearly always too narrow, and 28 edges of absorption by as much, either way."}, "notes": ["HSE06's band edges were sought on its k-mesh, at points where the ground state's bands lie at or near their edges, and where its own levels pointed to a narrower gap. So a place that symmetry doesn't fix is usually taken from those bands, and is only rough.", "Coordinates of k are in the reciprocal axes of the conventional cell.", "The remaining notes are on the crystal's structure and ground state.", "A crystal with this formula and space group has been made, but this one began from another, predicted structure, and needn't have the same arrangement of atoms."], "caution": "The crystal's structure or ground state is in some doubt; see the notes after the results.", "values": {"band_gap_eV": 4.61, "gap_type": "indirect", "valence_top_at": "Γ", "conduction_bottom_at": "near k = (0.42, 0, 0.18)", "least_direct_gap_eV": 4.75, "least_direct_gap_at": "near k = (0.28, 0, 0.17)", "band_gap_with_spin_orbit_eV": 4.59}, "measured": ["Measured on As2O3 (monoclinic, P21/c): band gap 4.0 eV."], "structure": {"cell": {"a": 8.049, "b": 4.536, "c": 8.886, "beta": 101.8}, "sites": [["As", "2a", 0.0603, 0, 0.1257], ["As", "2a", 0.1342, 0.3475, 0.559], ["As", "2a", 0.3647, -0.0137, 0.9466], ["As", "2a", 0.4265, 0.4261, 0.3741], ["O", "2a", 0.0238, 0.3774, 0.0696], ["O", "2a", 0.0743, 0.7269, 0.5348], ["O", "2a", 0.2186, 0.3056, 0.3859], ["O", "2a", 0.281, -0.0229, 0.1199], ["O", "2a", 0.4274, 0.3662, 0.9584], ["O", "2a", 0.4552, 0.602, 0.5605]], "relaxed_in": "r²SCAN+rVV10", "starting_structure": "a calculated one from the Alexandria database"}, "ground_state": {"method": "r²SCAN+rVV10", "program": "dft", "energy_above_hull_meV_per_atom": 8, "band_gap_eV": 3.77, "magnetic_order": "none"}, "notes_on_the_results": {"notes": ["The gap with spin–orbit coupling is HSE06's, less the 0.02 eV that the coupling takes from the gap in r²SCAN on this structure.", "The remaining notes are on the crystal's structure and ground state.", "The crystal's relaxation moved far from the starting structure.", "The crystal lies 8 meV per atom above another structure of this formula, a measured one (COD 9009693) in space group P2_1/c."]}, "run_times": {"this_property": ["HSE06 single point with band energies (20 atoms, 16 k-points, bands at 2 k-points): 18 s on 16 vCPUs (AMD EPYC).", "r²SCAN single point (20 atoms, 32 k-points): 16 s on 4 vCPUs (AMD EPYC).", "r²SCAN single point (20 atoms, 120 k-points): 10 s on 16 vCPUs (AMD EPYC).", "r²SCAN single point with band energies, 2 runs (20 atoms, 32 k-points): 9 s (bands at 34 k-points) and 20 s (bands at 93 k-points) on 16 vCPUs (AMD EPYC).", "r²SCAN single point with band energies (20 atoms, 32 k-points, bands at 10 k-points): 15 s on 4 vCPUs (AMD EPYC).", "r²SCAN+SOC single point with band energies (20 atoms, 32 k-points, with a search for the band edges over many further k-points): 95 s on 16 vCPUs (AMD EPYC).", "Together these used 43 vCPU-minutes.", "Of these, the runs added for a study of the band edges with spin–orbit coupling (methods run: r²SCAN, r²SCAN+SOC) used 38 vCPU-minutes.", "A calculation may also rest on runs that weren't added for it."]}}